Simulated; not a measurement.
{"formula": "CsSbBr6", "space_group": "C2/m", "property": "Bader charges", "method": {"name": "r²SCAN+rVV10, with Bader's analysis of the density", "program": "our DFT code", "known_error": "In our tests on over 100 crystals, our DFT code's and VASP's mean charges of an element differed by 0.01 e in the median, and by about 0.3 e at most, in perchlorates, where our DFT code's match a calculation with all the electrons."}, "notes": ["A Bader charge is not an oxidation state: in a salt it's usually smaller, and in an alloy it also counts how the atoms share the space.", "Our own script averages the atoms' charges, and gives any maximum of the density on a bond between two like atoms of a non-metal or metalloid to those atoms.", "The values leave out spin–orbit coupling."], "caution": "The crystal's structure or ground state is in some doubt; see the notes after the results.", "structure": {"cell": {"a": 10.115, "b": 10.019, "c": 7.14, "beta": 124.82}, "sites": [["Cs", "2a", 0, 0, 0], ["Sb", "2b", 0, 0.5, 0], ["Br", "4i", 0.1944, 0, 0.6763], ["Br", "8j", 0.0438, 0.3207, 0.7834]], "relaxed_in": "r²SCAN+rVV10", "starting_structure": "a calculated one from the Alexandria database"}, "values": {"mean_charges_e": {"Cs": 0.88, "Sb": 1.84, "Br": -0.45}, "mean_basin_volumes_Å3": {"Cs": 40.6, "Sb": 15.1, "Br": 38.1}}, "ground_state": {"method": "r²SCAN+rVV10", "program": "our DFT code", "energy_above_hull_meV_per_atom": 39, "magnetic_order": "none"}, "notes_on_the_results": {"notes": ["The basins leave out 4% of the cell, where the density is under 0.001 electrons per bohr³.", "The remaining notes are on the crystal's structure and ground state.", "The crystal lies 39 meV per atom above another structure of this formula, one built by analogy with a form of CsSbCl₆, in space group C2/c.", "At its size, the gap in r²SCAN+rVV10 is typically 20 to 40% too narrow, by our tests, and can be under half the real one."]}, "run_times": {"this_property": ["Our DFT code, r²SCAN+rVV10 single point with Bader charges (8 atoms, 144 k-points): 60 s on 4 vCPUs (Intel Xeon)."]}}